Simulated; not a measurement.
{"title": "Mg in place of Al, by its depth in AlAs(110)", "sort": "surface segregation", "process": "epitaxy on AlAs from the vapour, or its doping, pretreatment or contamination", "equation": "Mg (deep) + Al (shallow) → Mg (shallow) + Al (deep)", "surface": "AlAs(110): unreconstructed, and the face of cleavage rather than the usual one of growth. It is clean.", "series": [{"series": "surface segregation, as the dopant changes (its sublattice: cation sites; crystal: AlAs; face: (110); cover: none)", "what_changes": "the dopant", "here": "Mg"}, {"series": "surface segregation, as the crystal changes (dopant: Mg; its sublattice: cation sites; face: (110); cover: none)", "what_changes": "the crystal", "here": "AlAs"}], "method": {"slab": "The slab has 9 atomic layers, and was built at the bulk's r²SCAN+rVV10 lattice constants. Its lowest layer is held, as is the underside's ending of H. The top's reconstruction and cover were chosen, and weren't tested against others. The dopant was relaxed from the lattice's sites. No other form, such as an interstitial, was searched for. For this record DFT relaxed all but the 24 held atoms of the slab's 120 (Al₅₃MgAs₅₄H₁₂), in a periodic cell of 12.02 by 11.33 Å at 90° (1.36 nm²) that is 30 Å high.", "dft": "Plane-wave PAW DFT in our DFT code, with a cutoff of 510 eV (around which the plane waves fade out), a 2×2 mesh of k-points shifted from Γ by 0.5 and 0.5 of a step, Gaussian smearing of 0.02 eV and a dipole correction. Structures were converged on r²SCAN+rVV10's own forces, to 0.03 eV/Å unless a doubt says otherwise, by our optimiser, in which a learned potential only chooses the next point. Each energy is then a single point with a search for lower electronic states, magnetic ones included. The values in HSE06-D3(BJ), rev-vdW-DF2 and RPBE are such single points on r²SCAN+rVV10's structures, and not those methods' own minima or saddles. RPBE has no dispersion term, so can put a state that dispersion binds, as it does a large adsorbed molecule, far too high.", "search": "Each slab was relaxed by DFT from the built lattice, with no search for rebuilt forms, so a lower form may exist.", "warnings": "The optimiser's points go through the program's interface for dynamics, which can warn of a trajectory's energy whenever the search jumps to an unrelated structure. A real change of electronic state at a given structure shows against its single point, and is then listed as a doubt."}, "known_errors": ["This sort of step missed our check against measurements. Against 6 measured segregation enthalpies on Si(001) and Ge(001), r²SCAN+rVV10 was off by 0.29 eV on average (53% of their mean size), and too low in 4. On the same structures the error was 0.30 eV (53%) in HSE06-D3(BJ), 0.26 eV (47%) in rev-vdW-DF2, 0.28 eV (51%) in RPBE. Of 9 differences over 0.3 eV between those cases, r²SCAN+rVV10 had the right sign in 8, and was off by 0.39 eV (72%) on average. The references are all one laboratory's, from growth that may not have reached equilibrium, and no compound was checked.", "On our structures, mostly of non-metals, VASP's single points repeated 133 of r²SCAN+rVV10's barriers to 0.008 eV on average (1% of their mean size), and 159 reaction energies to 0.012 eV (1%). A finer k-mesh moved such values by under 0.01 eV on average (under 1%), and by 0.17 eV at most.", "Segregation energies can depend more on the k-mesh than that average, where the dopant gives a carrier. A dopant can also give its carrier to the surface's own states, and its energy then needn't have levelled off by the deep reference's layer.", "Energies are electronic ones, extrapolated to no smearing, with no zero-point, thermal or entropy terms and no spin–orbit coupling. They hold for this slab and coverage, and the slab's size wasn't varied for this case."], "doubts": ["Some of these results are doubtful; see the notes after them."], "values": [{"quantity": "segregation energy to the top atomic layer", "definition": "The neutral slab's energy with the Mg atom there, less that with it in the sixth atomic layer, so it's negative where the shallower site is favoured. There is one Mg atom to 136 Å² of the face, so neither state is the dilute bulk's. A state whose carrier was spread out was also relaxed from the structure and moments of one in which it's trapped.", "eV": {"r²SCAN+rVV10": -0.61, "HSE06-D3(BJ)": -0.85, "rev-vdW-DF2": -0.42, "RPBE": -0.38}, "agreement": "The slab's 3 methods with dispersion agree on the sign, and span 0.43 eV, or 70% of r²SCAN+rVV10's value. RPBE, without dispersion, has the same sign as r²SCAN+rVV10."}, {"quantity": "segregation energy to the second atomic layer", "definition": "As for the value before, at this site.", "eV": {"r²SCAN+rVV10": -0.14, "HSE06-D3(BJ)": -0.33, "rev-vdW-DF2": 0.0, "RPBE": 0.04}, "agreement": "The slab's 3 methods with dispersion span 0.33 eV, or 236% of r²SCAN+rVV10's value. RPBE, without dispersion, has the opposite sign to r²SCAN+rVV10."}, {"quantity": "segregation energy to the third atomic layer", "definition": "As for the value before, at this site.", "eV": {"r²SCAN+rVV10": -0.05, "HSE06-D3(BJ)": -0.06, "rev-vdW-DF2": -0.02, "RPBE": -0.01}, "agreement": "The slab's 3 methods with dispersion agree on the sign, and span 0.04 eV."}, {"quantity": "segregation energy to the fourth atomic layer", "definition": "As for the value before, at this site.", "eV": {"r²SCAN+rVV10": -0.01, "HSE06-D3(BJ)": -0.02, "rev-vdW-DF2": -0.01, "RPBE": 0.0}, "agreement": "The slab's 3 methods with dispersion agree on the sign, and span 0.01 eV."}], "notes": ["HSE06-D3(BJ)'s values are less sure, since the program warned of the state “Mg in the third atomic layer”, the state “Mg in the fourth atomic layer” and the state “Mg in the sixth atomic layer” (gap may close)."], "states": {"about": "All of these are r²SCAN+rVV10's, unless a key names another method. An atom's number is its place in the cell, and a bonded neighbour is any atom within about 1.3 times the sum of the covalent radii, which at a saddle can be a mere contact. Atoms' moments are Hirshfeld's. A slab's gap and edges are those of the whole thin slab at its k-points, surface states and underside included, so they aren't the material's own. Those points omit Γ, so they can overstate even the slab's gap, and serve only to compare states. The dipole is the whole cell's, and is positive where its positive end is on top.", "each": [{"state": "Mg in the top atomic layer", "formula": "Al₅₃MgAs₅₄H₁₂", "forms_relaxed_by_dft": 1, "bonded_neighbours_Å": {"Mg8": "As4 2.50, As20 2.55, As5 2.60"}, "bader_charges_e": {"Mg8": 1.56}, "moments_muB": {"cell": 1.0, "As5": 0.63}, "gap_eV": {"r²SCAN+rVV10": 0.69, "HSE06-D3(BJ)": 1.11}, "band_edges_from_the_vacuum_eV": {"r²SCAN+rVV10": {"highest_filled": -5.55, "lowest_empty": -4.86}, "HSE06-D3(BJ)": {"highest_filled": -5.73, "lowest_empty": -4.62}}, "dipole_e_Å": 0.16, "positions_Å": "As4 1.79 3.80 23.69; As5 6.03 4.28 23.25; Mg8 3.67 5.35 23.17; As20 4.03 7.04 21.29"}, {"state": "Mg in the second atomic layer", "formula": "Al₅₃MgAs₅₄H₁₂", "forms_relaxed_by_dft": 1, "bonded_neighbours_Å": {"Mg16": "As14 2.55, As13 2.55, As28 2.60, As4 2.66"}, "bader_charges_e": {"Mg16": 1.59}, "moments_muB": {"cell": 1.0, "As4": 0.55}, "gap_eV": {"r²SCAN+rVV10": 0.34, "HSE06-D3(BJ)": 0.67}, "band_edges_from_the_vacuum_eV": {"r²SCAN+rVV10": {"highest_filled": -5.57, "lowest_empty": -5.23}, "HSE06-D3(BJ)": {"highest_filled": -5.69, "lowest_empty": -5.02}}, "dipole_e_Å": 0.16, "positions_Å": "As4 2.00 4.56 23.51; As13 -0.04 1.31 21.36; As14 4.05 1.31 21.36; Mg16 2.00 2.83 21.49; As28 2.00 4.21 19.28"}, {"state": "Mg in the third atomic layer", "formula": "Al₅₃MgAs₅₄H₁₂", "forms_relaxed_by_dft": 2, "bonded_neighbours_Å": {"Mg32": "As44 2.55, As29 2.57, As28 2.57, As20 2.58"}, "bader_charges_e": {"Mg32": 1.59}, "moments_muB": {"cell": 0.91}, "gap_eV": {"r²SCAN+rVV10": 0.05, "HSE06-D3(BJ)": 0.12}, "band_edges_from_the_vacuum_eV": {"HSE06-D3(BJ)": {"highest_filled": -5.91, "lowest_empty": -5.79}}, "dipole_e_Å": -0.04, "positions_Å": "As20 4.01 7.12 21.45; As28 1.93 4.11 19.35; As29 6.08 4.11 19.35; Mg32 4.01 5.64 19.35; As44 4.01 7.07 17.23"}, {"state": "Mg in the fourth atomic layer", "formula": "Al₅₃MgAs₅₄H₁₂", "forms_relaxed_by_dft": 2, "bonded_neighbours_Å": {"Mg40": "As28 2.55, As38 2.56, As37 2.56, As52 2.57"}, "bader_charges_e": {"Mg40": 1.59}, "moments_muB": {"cell": 0.84}, "gap_eV": {"r²SCAN+rVV10": 0.04, "HSE06-D3(BJ)": 0.11}, "band_edges_from_the_vacuum_eV": {"HSE06-D3(BJ)": {"highest_filled": -5.88, "lowest_empty": -5.77}}, "dipole_e_Å": 0.01, "positions_Å": "As28 2.00 4.23 19.45; As37 -0.07 1.29 17.30; As38 4.08 1.29 17.30; Mg40 2.01 2.79 17.35; As52 2.00 4.23 15.22"}, {"state": "Mg in the sixth atomic layer", "formula": "Al₅₃MgAs₅₄H₁₂", "forms_relaxed_by_dft": 2, "bonded_neighbours_Å": {"Mg64": "As52 2.55, As62 2.56, As76 2.56, As61 2.56"}, "bader_charges_e": {"Mg64": 1.59}, "moments_muB": {"cell": 0.87}, "gap_eV": {"r²SCAN+rVV10": 0.04, "HSE06-D3(BJ)": 0.11}, "band_edges_from_the_vacuum_eV": {"HSE06-D3(BJ)": {"highest_filled": -5.83, "lowest_empty": -5.72}}, "dipole_e_Å": 0.11, "positions_Å": "As52 2.00 4.23 15.40; As61 -0.07 1.28 13.31; As62 4.08 1.28 13.31; Mg64 2.00 2.78 13.31; As76 2.00 4.22 11.20"}]}, "notes_on_the_results": {"doubts": ["In the deep reference the dopant's carrier is spread out, while with the dopant in some shallower sites it's trapped on one other atom. Those values include that trapping, which a hybrid tends to favour."]}, "run_times": ["r²SCAN+rVV10 relaxation in our DFT code, with the learned potential PET-MAD choosing the steps, 8 runs (120 atoms): 274 to 1,135 s each on 16 vCPUs (AMD EPYC, Intel Xeon).", "r²SCAN+rVV10 single point in our DFT code, with a search for lower electronic states, 8 runs (120 atoms): 249 to 604 s each on 16 vCPUs (AMD EPYC, Intel Xeon).", "rev-vdW-DF2 single point in our DFT code, with a search for lower electronic states, 5 runs (120 atoms): 154 to 417 s each on 16 vCPUs (AMD EPYC, Intel Xeon).", "RPBE single point in our DFT code, with a search for lower electronic states, 5 runs (120 atoms): 148 to 487 s each on 16 vCPUs (AMD EPYC, Intel Xeon).", "HSE06-D3(BJ) single point in our DFT code, with a search for lower electronic states, 5 runs (120 atoms): 428 to 1,202 s each on 32 vCPUs (AMD EPYC, Intel Xeon)."]}